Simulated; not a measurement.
{"formula": "RhNb5Te12", "space_group": "C2/m", "property": "electric field gradients and quadrupole couplings", "method": {"name": "r²SCAN+rVV10", "program": "dft", "known_error": "In our tests on 74 crystals, none a known magnet or with a U, 83 quadrupole couplings lay typically 10% from the measured ones, but small ones can be far off, and in four salts with nearly degenerate d orbitals Fe's Mössbauer splittings were mostly 1.6 to 3 times too large."}, "notes": ["The gradients are for atoms at rest. Vzz is the tensor's principal value of largest size. A coupling is the size of eQVzz/h, for the isotope's tabulated quadrupole moment Q (Stone, IAEA, INDC(NDS)-0833, 2021). A site's number counts its element's sites in the structure's order.", "Spin–orbit coupling is left out, which can move the gradients at and beside Te. In our tests it moved some heavy elements' by next to nothing, and Bi's in Bi₂Se₃ by over half.", "At Rh, Te1, Te2, Te3 and Te4, a coarser mesh of k-points may change the gradient by up to a quarter, or by 0.04 × 10²¹ V/m² where it is small.", "The gradients are those of the magnetic state, whose order, uneven filling of the orbitals or slight distortion can give a site a gradient or an asymmetry that the structure's symmetry forbids. Where it makes a site's atoms differ, the largest is given. An NQR line leaves out the hyperfine field of that order, which would split it."], "caution": "The crystal's structure or ground state is in some doubt; see the notes after the results.", "structure": {"cell": {"a": 6.317, "b": 11.158, "c": 14.03, "beta": 97.63}, "sites": [["Rh", "2a", 0, 0, 0], ["Nb", "2d", 0, 0.5, 0.5], ["Nb", "4g", 0, 0.3649, 0], ["Nb", "4h", 0, 0.1664, 0.5], ["Te", "4i", 0.1277, 0, 0.3695], ["Te", "4i", 0.2616, 0, 0.8606], ["Te", "8j", 0.1254, 0.333, 0.3688], ["Te", "8j", 0.1896, 0.1707, 0.1195]], "relaxed_in": "r²SCAN+rVV10", "starting_structure": "a calculated one from the Alexandria database"}, "values": {"sites": {"Rh": {"Vzz_1e21_V_per_m2": 6.18, "asymmetry": 0.65}, "Nb1": {"Vzz_1e21_V_per_m2": -8.2, "asymmetry": 0.07, "Vzz_axis": "at 44° to its shortest bond (to Te)", "isotope": "93Nb", "quadrupole_coupling_size_MHz": 63.4, "highest_NQR_line_MHz": 10.6}, "Nb2": {"Vzz_1e21_V_per_m2": 9.21, "asymmetry": 0.22, "Vzz_axis": "at 74° to its shortest bond (to Te)", "isotope": "93Nb", "quadrupole_coupling_size_MHz": 71.3, "highest_NQR_line_MHz": 11.8}, "Nb3": {"Vzz_1e21_V_per_m2": -7.78, "asymmetry": 0.13, "Vzz_axis": "at 47° to its shortest bond (to Te)", "isotope": "93Nb", "quadrupole_coupling_size_MHz": 60.2, "highest_NQR_line_MHz": 10.0}, "Te1": {"Vzz_1e21_V_per_m2": -13.6, "asymmetry": 0.07}, "Te2": {"Vzz_1e21_V_per_m2": 39.3, "asymmetry": 0.28}, "Te3": {"Vzz_1e21_V_per_m2": -14.0, "asymmetry": 0.03}, "Te4": {"Vzz_1e21_V_per_m2": 33.7, "asymmetry": 0.3}}}, "ground_state": {"method": "r²SCAN+rVV10", "program": "dft", "energy_above_hull_meV_per_atom": 59, "magnetic_order": "ferromagnetic", "kind_of_order_is_decided_in_this_method": false}, "notes_on_the_results": {"notes": ["By Löwdin's projections, Nb1's d orbitals hold 4.33 electrons, and dxy + dx²−y² − (dxz + dyz)/2 − dz² is −0.18, with z along the axis of Vzz; Nb2's d orbitals hold 4.25 electrons, and dxy + dx²−y² − (dxz + dyz)/2 − dz² is +0.42, with z along the axis of Vzz; Nb3's d orbitals hold 4.33 electrons, and dxy + dx²−y² − (dxz + dyz)/2 − dz² is −0.17, with z along the axis of Vzz. These counts move charge from anions to cations, so they compare only between sites with like neighbours, and to about 0.03 electron. A positive imbalance makes Vzz more positive, but uneven p orbitals, which aren't counted, often outweigh it.", "The remaining notes are on the crystal's structure and ground state.", "The magnetic order is undecided, since the lowest states are too close to rank with confidence. DFT often gives a metal weak moments that the real one lacks, so this one's may not be real."]}, "run_times": {"this_property": ["r²SCAN+rVV10 single point with electric field gradients, 2 runs (18 atoms, spin-polarised): 1.8 min (192 k-points) and 2.3 min (400 k-points) on 16 vCPUs.", "r²SCAN+rVV10 single point (18 atoms, 256 k-points, spin-polarised): 3.3 min on 16 vCPUs (Intel Xeon).", "Together these used 2.0 vCPU-hours."]}}